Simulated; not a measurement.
{"formula": "Zn2P2Se6", "space_group": "R-3", "property": "orbital make-up of the electronic states", "method": {"name": "r²SCAN+rVV10, with Löwdin's projections of the states", "program": "our DFT code", "known_error": "In our tests on 61 crystals, our DFT code and VASP agreed within 0.05 eV on a centre and 1 point on a share nine times in ten, but another choice of orbitals often changes a share by 10 to 60% of itself, and typically moves a centre by 0.1 eV, or by 0.3 for an early metal's d and 0.7 for a metal's p."}, "notes": ["Our DFT code projects the states on free atoms' orbitals, made orthogonal by Löwdin's method, and our own script averages over energy, so counts and shares are approximate.", "A shell's centre is the mean energy of the middle 80% of its filled states, over all its element's atoms, and its marks are the means around their 10% and 90% points. Its count includes its share of the bonds, so a formally empty shell has one too.", "In our tests against measurement (in arXiv:1505.05245 and arXiv:2007.11150), r²SCAN put the d states of Zn and Cd 1.6 to 3.2 eV too high.", "Energies are from the valence-band top, and states are counted down to −17 eV. A shell may have gaps between its marks, so its centre is a mean and needn't be a level. Weight in a distant band can pull a mark far out, and the centre too.", "The shares of the highest filled and the lowest empty state are means over any states that are degenerate with them. Those within 0.3 eV can differ, since a flatter band nearby can outweigh that state.", "These states are calculated without spin–orbit coupling, which would split Se 4p.", "The remaining notes are on the crystal's structure and ground state.", "The gap in r²SCAN+rVV10 is typically 20 to 30% too narrow, by our tests."], "caution": "Some of these results are doubtful; see the notes after them.", "structure": {"cell": {"a": 6.277, "c": 20.019}, "sites": [["Zn", "6c", 0, 0, 0.1675], ["P", "6c", 0, 0, 0.4445], ["Se", "18f", 0.0035, 0.3313, 0.917]], "relaxed_in": "r²SCAN+rVV10", "starting_structure": "a calculated one from the Open Quantum Materials Database"}, "values": {"filled_shells": {"Zn 3d": {"electrons_per_atom": 10.0, "centre_eV": -6.59, "lower_mark_eV": -6.7, "upper_mark_eV": -6.2}, "P 3p": {"electrons_per_atom": 3.0, "centre_eV": null, "lower_mark_eV": null, "upper_mark_eV": -2.6}, "Se 4p": {"electrons_per_atom": 4.6, "centre_eV": -2.68, "lower_mark_eV": -6.3, "upper_mark_eV": -0.6}}, "shares_within_0.3_eV_of_the_valence_band_top_percent": {"Se 4p": 95, "Zn 3d": 3, "the rest": 2}, "shares_within_0.3_eV_of_the_conduction_band_bottom_percent": {"Se 4p": 29, "P 3p": 8, "the rest": 62}, "shares_of_the_highest_filled_state_percent": {"Se 4p": 97, "Zn 3d": 3, "the rest": 1}, "shares_of_the_lowest_empty_state_percent": {"Se 4p": 24, "P 3p": 9, "the rest": 68}}, "ground_state": {"method": "r²SCAN+rVV10", "program": "our DFT code", "energy_above_hull_meV_per_atom": 0, "magnetic_order": "none"}, "notes_on_the_results": {"notes": ["Part of P 3p lies far down, among the s bands, which pull its lower mark down to −13.4 eV, and can pull its centre too, which comes out at −6.70 eV, so neither is given as a value.", "The rest of the states lies in shells that aren't named, such as most elements' outer s, or in no orbital, as between the atoms. At the conduction-band bottom it is so large that the named shells are a poor description. Most metals' empty p shells aren't projected on, so their neighbours' counts and shares take in part of that weight.", "The remaining notes are on the crystal's structure and ground state.", "Learned potentials relaxed some other structures of this formula and put them higher, and DFT didn't calculate them, so one may still be lower."]}, "run_times": {"this_property": ["Our DFT code, r²SCAN+rVV10 single point with density of states (10 atoms, 5×5×5 k-mesh, 11×11×11 k-mesh for the density of states): 28 s on 16 vCPUs (AMD EPYC)."]}}